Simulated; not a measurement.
{"formula": "Ga5Al2", "space_group": "C2/c", "property": "relaxed structure and formation energy", "method": {"name": "r²SCAN", "program": "dft", "known_error": "On alloys and other crystals with few anions or none in our tests, it missed measured formation enthalpies by 0.05 eV per atom and volumes by 1.5% on average. Its competing phases and elements may have used any of our builds. Put on one zero, their energies agreed within 0.13 meV per atom in nine of ten, but about one magnetic run in fifty ended in another state."}, "notes": ["DFT took every step of the relaxation. No distortion of lower symmetry was looked for, except any that an order of spins or orbitals brings, so the crystal may be unstable against one.", "The hull is built from a list of measured and predicted phases of these elements, in the same method. Most of those were relaxed by a learned potential and then loosely by DFT, which in a few left the potential's cell as it was.", "The states at the Fermi level are averaged over about 0.1 eV.", "A label such as Ga1 counts that element's sites, in the structure's order.", "The formation energy is relative to α-Ga and fcc Al.", "Our list of phases has no other structure of this formula, so none was compared."], "caution": "Some of these results are doubtful; see the notes after them.", "structure": {"cell": {"a": 11.897, "b": 4.235, "c": 9.992, "beta": 95.49}, "sites": [["Ga", "4e", 0, 0.1176, 0.25], ["Ga", "8f", 0.1403, 0.1259, 0.971], ["Ga", "8f", 0.2146, 0.3677, 0.325], ["Al", "8f", 0.0696, 0.3812, 0.6141]], "relaxed_in": "r²SCAN", "before_relaxation": {"source": "a calculated one from the Alexandria database", "space_group": "C2/c", "cell": {"a": 11.67, "b": 4.303, "c": 10.292, "beta": 90.93}, "sites": [["Ga", "4e", 0, 0.1054, 0.25], ["Ga", "8f", 0.1399, 0.1162, 0.9693], ["Ga", "8f", 0.2142, 0.3764, 0.3253], ["Al", "8f", 0.0698, 0.3912, 0.6125]]}}, "values": {"formation_energy_eV_per_atom": 0.112, "energy_above_hull_meV_per_atom": 112, "cohesive_energy_eV_per_atom": 2.94, "band_gap_eV": 0.0, "states_at_fermi_level_per_eV_per_atom": 0.35, "unenhanced_sommerfeld_coefficient_mJ_per_K2_per_mol_of_atoms": 0.82, "density_g_per_cm3": 5.34, "volume_Å3_per_atom": 17.9, "magnetic_order": "none", "dimensions_of_bonding": 3, "is_polar": false, "nearest_neighbours_Å": {"Ga–Al": 2.68, "Ga–Ga": 2.74}, "neighbours": {"Ga1": "4 Al (2 at 2.68 and 2 at 2.69 Å) and 4 Ga (2 at 2.80 and 2 at 2.83 Å)", "Ga2": "3 Al (1 at 2.71, 1 at 2.76 and 1 at 2.78 Å) and 5 Ga at 2.74 to 2.83 Å", "Ga3": "6 Ga at 2.74 to 2.80 Å and 2 Al at 2.79 and 2.80 Å", "Al": "7 Ga at 2.68 to 2.80 Å and 2 Al at 2.87 and 3.31 Å"}, "lowest_mixture_of_other_formulas": [{"formula": "Ga", "share_of_atoms": 0.714}, {"formula": "Al", "share_of_atoms": 0.286}], "energy_above_that_mixture_meV_per_atom": 112}, "notes_on_the_results": {"notes": ["Started from a learned potential's guess instead, DFT relaxes the crystal into another form, which isn't clearly lower.", "No moments survive from a start with parallel spins."]}, "run_times": {"relaxation_and_ground_state": ["The learned potential PET-MAD, first guess at the structure, which DFT may not use (14 atoms): 22 s on 4 vCPUs (AMD EPYC).", "r²SCAN single point, 4 runs (14 atoms): from 12 s (144 k-points, light settings) to 18 s (40 k-points, spin-polarised) on 4 vCPUs (AMD EPYC), summing to 59 s.", "r²SCAN single point, 4 runs (14 atoms): from 9 s (144 k-points, spin-polarised, light settings) to 13 s (400 k-points) on 16 vCPUs (AMD EPYC), summing to 43 s.", "r²SCAN relaxation, 10 runs (14 atoms): from 10 s (81 k-points, 5 steps) to 42 s (160 k-points, 19 steps) on 16 vCPUs, summing to 4.6 min.", "r²SCAN single point with band energies (14 atoms, 200 k-points, bands at 277 k-points): 23 s on 16 vCPUs (Intel Xeon).", "Together these used 97 vCPU-minutes."]}}